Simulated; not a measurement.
{"formula": "CuNiSbSe3", "space_group": "P2_12_12_1", "property": "electric field gradients and quadrupole couplings", "method": {"name": "r²SCAN", "program": "our DFT code", "known_error": "In our tests on 74 crystals, 83 quadrupole couplings of various elements lay typically 10% from the measured ones, and within 25% four times in five, though small ones can be far off."}, "notes": ["The gradients are for atoms at rest. Vzz is the tensor's principal value of largest size. A coupling is the size of eQVzz/h, for the isotope's tabulated quadrupole moment Q (Stone, IAEA, INDC(NDS)-0833, 2021). A site's number counts its element's sites in the structure's order.", "Spin–orbit coupling is left out, which can move the gradients at and beside Sb. In our tests it moved some heavy elements' by next to nothing, and Bi's in Bi₂Se₃ by over half.", "The gradient at Ni is less sure than the known error says. In our repeats of gradients over 0.3 × 10²¹ V/m² that passed our other checks, our DFT code's and VASP's sizes differed by over a quarter at 17 of 48 sites of Ni and 12 of 44 of Ir, against 4% of all others.", "The remaining notes are on the crystal's structure and ground state.", "r²SCAN puts Cu's and Ag's filled d levels too high, so such a compound's gap is typically 0.6 to 1.1 eV too narrow, and can close."], "caution": "Some of these results are doubtful; see the notes after them.", "values": {"sites": {"Cu": {"Vzz_1e21_V_per_m2": 2.34, "asymmetry": 0.26, "Vzz_axis": "at 67° to its shortest bond (to Se)", "isotope": "63Cu", "quadrupole_coupling_size_MHz": 12.4, "highest_NQR_line_MHz": 6.28}, "Ni": {"Vzz_1e21_V_per_m2": -8.47, "asymmetry": 0.23, "isotope": "61Ni", "quadrupole_coupling_size_MHz": 33.2, "highest_NQR_line_MHz": 16.7}, "Sb": {"Vzz_1e21_V_per_m2": -17.5, "asymmetry": 0.52, "isotope": "121Sb", "quadrupole_coupling_size_MHz": 229, "highest_NQR_line_MHz": 65.7}, "Se1": {"Vzz_1e21_V_per_m2": -18.7, "asymmetry": 0.86}, "Se2": {"Vzz_1e21_V_per_m2": -7.87, "asymmetry": 0.75}, "Se3": {"Vzz_1e21_V_per_m2": -16.9, "asymmetry": 0.98}}}, "structure": {"cell": {"a": 5.09, "b": 7.824, "c": 12.961}, "sites": [["Cu", "4a", 0.0239, 0.1174, 0.4394], ["Ni", "4a", 0.0153, 0.6352, 0.7471], ["Sb", "4a", 0.0622, 0.1308, 0.1382], ["Se", "4a", 0.2168, 0.1306, 0.9106], ["Se", "4a", 0.2202, 0.3796, 0.7024], ["Se", "4a", 0.2306, 0.6296, 0.9065]], "relaxed_in": "r²SCAN", "starting_structure": "a calculated one from the Open Quantum Materials Database"}, "ground_state": {"method": "r²SCAN", "program": "our DFT code", "energy_above_hull_meV_per_atom": 18, "magnetic_order": "none"}, "notes_on_the_results": {"notes": ["By Löwdin's projections, Cu's d orbitals hold 9.76 electrons, and dxy + dx²−y² − (dxz + dyz)/2 − dz² is +0.01, with z along the axis of Vzz. These counts move charge from anions to cations, so they compare only between sites with like neighbours, and to about 0.03 electron. A positive imbalance makes Vzz more positive, but uneven p orbitals, which aren't counted, often outweigh it.", "Where the asymmetry is near 1, Vzz's sign and axis say little.", "The remaining notes are on the crystal's structure and ground state.", "The ground state's band edges weren't searched for again with spin–orbit coupling, so its gap with that may be too wide."]}, "run_times": {"this_property": ["Our DFT code, r²SCAN single point with electric field gradients (24 atoms, 80 k-points): 46 s on 16 vCPUs (Intel Xeon).", "Our DFT code, r²SCAN single point (24 atoms, 80 k-points): 58 s on 16 vCPUs (Intel Xeon).", "Together these used 28 vCPU-minutes."]}}